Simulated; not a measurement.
{"formula": "K2Zn(CN)4", "space_group": "Fd-3m", "property": "relaxed structure and ground state", "method": {"name": "PBE+D3", "program": "dft", "in_general": "The crystal is relaxed with density functional theory in a plane-wave PAW code, using PBE+D3, with spin. That is PBE, a GGA functional, with the D3(BJ) correction for dispersion forces. DFT starts from a learned potential's guess (PET-MAD or PET-OMat) where that lies near the starting structure, and from the starting structure too where the guess goes far. A few collinear magnetic orders are tried wherever a moment survives, and the relaxation keeps the starting symmetry unless such an order lowers it. All this is at 0 K, for perfectly ordered crystals, without zero-point energy, spin–orbit coupling or a Hubbard U."}, "structure": {"origin_choice": 2, "cell": {"a": 12.523}, "sites": [["K", "16c", 0, 0, 0], ["Zn", "8b", 0.375, 0.375, 0.375], ["C", "32e", 0.2829, 0.2829, 0.2829], ["N", "32e", 0.229, 0.229, 0.229]], "relaxed_in": "PBE+D3", "starting_structure": "a calculated one from the Materials Project", "before_relaxation": {"space_group": "Fd-3m", "origin_choice": 2, "cell": {"a": 12.698}, "sites": [["K", "16c", 0, 0, 0], ["Zn", "8b", 0.375, 0.375, 0.375], ["C", "32e", 0.2835, 0.2835, 0.2835], ["N", "32e", 0.2301, 0.2301, 0.2301]]}}, "values": {"volume_Å3_per_atom": 22.32, "density_g_per_cm3": 1.68, "formation_energy_eV_per_atom": -0.125, "band_gap_eV": 6.05, "least_direct_gap_eV": 6.12, "magnetic_order": "none"}, "notes_on_the_results": {"notes": ["Relaxed K₂Zn(CN)₄: space group Fd-3m, 22 atoms in the primitive cell, 22.32 Å³ per atom, 1.68 g/cm³", "Neighbours: K has 6 N at 2.89 Å [KN₆ octahedron, angles 79 to 101°]. Zn has 4 C at 2.00 Å [ZnC₄ tetrahedron]. C has 1 N at 1.17 Å and 1 Zn at 2.00 Å (N–C–Zn 180°). N has 1 C at 1.17 Å and 3 K at 2.89 Å.", "Formation energy: −0.125 eV per atom, from bcc K (space group Im-3m), hcp Zn (space group P6_3/mmc), graphite (space group P6_3/mmc) and N₂ molecules.", "Magnetism: no moments survive from a start with parallel spins.", "Band gap (PBE+D3): 6.05 eV, indirect, from X to Γ. The least direct gap is 6.12 eV, at X."]}, "run_times": {"this_calculation": ["The learned potential PET-MAD, first guess at the structure, which DFT may not use (22 atoms): 9 s on 4 vCPUs (AMD EPYC).", "PBE+D3 single point, 2 runs (22 atoms): 9 s (5×5×5 k-mesh) and 18 s (3×3×3 k-mesh, spin-polarised) on 4 vCPUs.", "PBE+D3 relaxation (22 atoms, 3×3×3 k-mesh, 5 steps): 6 s on 4 vCPUs (AMD EPYC).", "PBE+D3 single point with band energies, 3 runs (22 atoms, 3×3×3 k-mesh): from 6 s (bands at 11 k-points) to 15 s (bands at 22 k-points) on 4 vCPUs (AMD EPYC), summing to 35 s.", "s-dftd3, D3 dispersion energies at several volumes (22 atoms): 1 s on 4 vCPUs (Intel Xeon).", "Together these used 5.2 vCPU-minutes."]}}